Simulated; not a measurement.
{"formula": "MnRh6Ga5", "space_group": "Cmmm", "property": "magnetocrystalline anisotropy and orbital moments", "method": {"name": "r²SCAN with spin–orbit coupling, in the projected form, by second variation, summed by tetrahedra", "program": "dft", "known_error": "On 20 ferromagnetic metals in our tests, given their measured structures and orders, it had the measured easy direction for 16 and the anisotropy constant within a factor of two for 10, but another order can reverse its sign. r²SCAN has no unique form for spins that can tilt. On 60 random magnets with small cells, in the DFT code but with smearing, older PAW data and coarser k-meshes, the spin–orbit part in its multicollinear form, which we trust less, differed from the projected form's by a median of 21%, and had the other sign for 6. In the projected form, second variation came within 10% of self-consistent runs for 56 of the 58 of those that had both."}, "notes": ["The anisotropy is for 0 K, and includes the dipolar energy. We haven't tested the orbital moments against measurements.", "An element's sites are numbered as they come in the structure.", "The remaining notes are on the crystal's structure and ground state.", "r²SCAN can give a metal moments that are too large, or that the real one lacks, and can choose the wrong order."], "caution": "Some of these results are doubtful; see the notes after them.", "structure": {"cell": {"a": 4.248, "b": 12.748, "c": 6.016}, "sites": [["Mn", "2a", 0, 0, 0], ["Rh", "4l", 0, 0.5, 0.258], ["Rh", "8n", 0, 0.1697, 0.2515], ["Ga", "2d", 0, 0, 0.5], ["Ga", "4i", 0, 0.3384, 0], ["Ga", "4j", 0, 0.3336, 0.5]], "relaxed_in": "r²SCAN", "starting_structure": "a calculated one from the Alexandria database"}, "values": {"anisotropy_constant_MJ_per_m3": 0.036, "anisotropy_energy_meV_per_magnetic_atom": 0.036, "easy_axis": "c", "hard_axis": "a", "direction_is_clear_of_the_k_point_error": false, "spin_magnetisation_T": 0.34, "orbital_moments_μB": {"spins along c": {"Mn": 0.019, "Rh1": 0.002}, "spins along b": {"Mn": 0.018, "Rh1": 0.004}}}, "ground_state": {"method": "r²SCAN", "program": "dft", "energy_above_hull_meV_per_atom": 0, "magnetic_order": "ferromagnetic"}, "notes_on_the_results": {"notes": ["Spin–orbit coupling is added to the collinear state by second variation. In r²SCAN the spin moments within atomic spheres are Mn 3.99, Rh1 0.18, Rh2 0.11 μB.", "The easiest direction comes out as c. Spins along b cost 0.0364 meV per magnetic atom more, and along a, the hardest, 0.0595. The barrier between the first two is K = 0.0358 MJ/m³, to within about 0.0181 from the k-points and how they are summed. K is too near its error, so which direction is easier isn't settled.", "In meV per magnetic atom, the energy along b less that along c is made of +0.0165 from spin–orbit coupling in second variation with smearing, +0.0111 from removing the smearing and +0.0088 from the dipolar fields between the atoms (without a sample's shape). Half the change in each element's spin–orbit energy is Mn +0.0077, Rh −0.0064, Ga +0.0139. That splits what two elements cause together equally between them, and would add up to the first part if second order were exact. The shares leave out what removing the smearing adds, so they are at best a rough guide to which element causes the anisotropy.", "Orbital moments are means over a site's atoms, projected on orthogonalised (Löwdin) atomic orbitals, in second variation, and positive where parallel to the atom's spin.", "The anisotropy field 2|K|/M would be 0.263 T and the hardness 0.62, but no field, magnetic hardness or energy product is given as a value, since K's sign isn't settled.", "The dipolar part is summed over the spin density of the run without spin–orbit coupling. It leaves out each atom's field on itself, taking an atom to be all the points that lie nearest to it. With touching spheres as the atoms, it would be +0.0087 meV per magnetic atom, in place of +0.0088.", "In its projected form, r²SCAN sees the spin density only along the direction that is being tested, so a tilt of the spins away from that direction has no exchange field.", "The finest k-mesh has 8,100 points. The directions' energies are summed on it by tetrahedra, which have no smearing but converge more slowly with the k-mesh. The density, the spin and orbital moments and the elements' shares have a Gaussian smearing of 0.1 eV. The PAW data and the cutoff, of 528 eV, are the defaults of the DFT code."]}, "run_times": {"this_property": ["r²SCAN single point (12 atoms, 300 k-points, spin-polarised): 62 s on 8 vCPUs (Intel Xeon).", "NumPy and SciPy, dipolar sum over the spin density: 12 s on 8 vCPUs (Intel Xeon).", "r²SCAN single point with force-theorem magnetic anisotropy, continued from the converged state, 2 runs (12 atoms, 300 k-points, spin-polarised): 12 min (2,400-point k-mesh for the non-self-consistent bands) and 25 min (8,100-point k-mesh for the non-self-consistent bands) on 8 vCPUs (Intel Xeon).", "Together these used 5.1 vCPU-hours."]}}